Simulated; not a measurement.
{"formula": "GaS", "space_group": "C2/m", "property": "electric field gradients and quadrupole couplings", "method": {"name": "r²SCAN+rVV10", "program": "dft", "known_error": "In our tests on 74 crystals, 83 quadrupole couplings of various elements lay typically 10% from the measured ones, and within 25% four times in five, though small ones can be far off."}, "notes": ["The gradients are for atoms at rest. Vzz is the tensor's principal value of largest size. A coupling is the size of eQVzz/h, for the isotope's tabulated quadrupole moment Q (Stone, IAEA, INDC(NDS)-0833, 2021). A site's number counts its element's sites in the structure's order.", "The remaining notes are on the crystal's structure and ground state.", "The gap in r²SCAN+rVV10 is typically 20 to 30% too narrow, by our tests."], "structure": {"cell": {"a": 16.001, "b": 3.58, "c": 9.395, "beta": 103.98}, "sites": [["Ga", "4i", 0.0686, 0, 0.0905], ["Ga", "4i", 0.2503, 0, 0.7007], ["Ga", "4i", 0.3631, 0, 0.5715], ["S", "4i", 0.0473, 0, 0.3321], ["S", "4i", 0.3448, 0, 0.3185], ["S", "4i", 0.3417, 0, 0.936]], "relaxed_in": "r²SCAN+rVV10", "starting_structure": "a calculated one from the Alexandria database"}, "values": {"sites": {"Ga1": {"Vzz_1e21_V_per_m2": -8.8, "asymmetry": 0.03, "Vzz_axis": "towards a neighbouring Ga", "isotope": "69Ga", "quadrupole_coupling_size_MHz": 36.4, "highest_NQR_line_MHz": 18.2}, "Ga2": {"Vzz_1e21_V_per_m2": -8.57, "asymmetry": 0.04, "Vzz_axis": "towards a neighbouring Ga", "isotope": "69Ga", "quadrupole_coupling_size_MHz": 35.5, "highest_NQR_line_MHz": 17.7}, "Ga3": {"Vzz_1e21_V_per_m2": -7.99, "asymmetry": 0.13, "Vzz_axis": "towards a neighbouring Ga", "isotope": "69Ga", "quadrupole_coupling_size_MHz": 33.0, "highest_NQR_line_MHz": 16.6}, "S1": {"Vzz_1e21_V_per_m2": -5.56, "asymmetry": 0.21, "isotope": "33S", "quadrupole_coupling_size_MHz": 9.32, "highest_NQR_line_MHz": 4.7}, "S2": {"Vzz_1e21_V_per_m2": -5.02, "asymmetry": 0.14, "isotope": "33S", "quadrupole_coupling_size_MHz": 8.42, "highest_NQR_line_MHz": 4.22}, "S3": {"Vzz_1e21_V_per_m2": -5.11, "asymmetry": 0.09, "isotope": "33S", "quadrupole_coupling_size_MHz": 8.58, "highest_NQR_line_MHz": 4.29}}}, "ground_state": {"method": "r²SCAN+rVV10", "program": "dft", "energy_above_hull_meV_per_atom": 36, "magnetic_order": "none"}, "notes_on_the_results": {"notes": ["By Löwdin's projections, Ga1's p orbital along the axis of Vzz holds 0.73 electrons, and the two across it 0.50 each on average; Ga2's p orbital along the axis of Vzz holds 0.73 electrons, and the two across it 0.52 each on average; Ga3's p orbital along the axis of Vzz holds 0.72 electrons, and the two across it 0.52 each on average. These counts move charge from anions to cations, so they compare only between sites with like neighbours, and to about 0.03 electron. In our tests such counts followed large changes of a gradient, but not always those of about 10%.", "The remaining notes are on the crystal's structure and ground state.", "The crystal lies 36 meV per atom above another structure of this formula, a measured one (COD 9008966) in space group P6_3/mmc."]}, "run_times": {"this_property": ["r²SCAN+rVV10 single point with electric field gradients (12 atoms, 180 k-points): 10 s on 16 vCPUs (AMD EPYC).", "r²SCAN+rVV10 single point (12 atoms, 180 k-points): 12 s on 16 vCPUs (AMD EPYC).", "Together these used 5.9 vCPU-minutes."]}}